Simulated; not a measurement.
{"formula": "Sc2O", "space_group": "I4_1/amd", "property": "electron–phonon coupling and superconductivity", "method": {"name": "Harmonic phonons and their coupling to the electrons by linear response in r²SCAN, without spin–orbit coupling, and then the isotropic Eliashberg equations, with an assumed μ* of 0.13, the conventional value (arXiv:cond-mat/9604124), which we take at the phonons' root mean square energy", "program": "dft", "known_error": "In our tests on 39 superconductors it gave 0.3 to 5.5 times the measured transition temperature, and typically 1.3 times, on 20 its λ was typically 1.5 times the value inferred from experiment, and a few metals that hardly superconduct, or don't, got transitions of up to 12 K."}, "notes": ["The mesh of phonons stands for a supercell 12 Å wide. The electrons' smearing of 0.4 eV, with which the phonons were calculated, can hide a weak charge-density wave. For the sums over the Fermi surface, the phonons and their coupling were interpolated onto a much denser mesh.", "A transition temperature of zero means that none was found down to 0.1 K."], "caution": "Some of these results are doubtful; see the notes after them.", "values": {"electron_phonon_coupling_lambda": 0.27, "lambda_by_the_element_that_moves": {"Sc": 0.2, "O": 0.07}, "three_lowest_branches_share_of_lambda_percent": 24, "most_strongly_coupled_share_of_the_zone_that_gives_half_of_lambda_percent": 41, "superconducting_temperature_K": 0.0, "superconducting_temperature_at_other_mu_star_K": {"0.10": 0, "0.16": 0}, "superconducting_temperature_anisotropic_K": 0.0, "sommerfeld_coefficient_with_phonon_enhancement_mJ_per_K2_per_mol_of_formula_units": 3.3, "states_of_both_spins_at_fermi_level_per_eV_per_atom": 0.37, "plasma_energy_eV": 2.6, "root_mean_square_fermi_speed_1e6_m_per_s": 0.33, "coupling_weighted_logarithmic_mean_phonon_energy_meV": 27, "coupling_weighted_root_mean_square_phonon_energy_meV": 33, "lambda_times_mean_square_phonon_energy_meV2": 290, "phonon_energy_below_which_half_of_lambda_lies_meV": 26, "highest_phonon_energy_meV": 54}, "structure": {"origin_choice": 2, "cell": {"a": 4.369, "c": 9.75}, "sites": [["Sc", "8e", 0, 0.25, 0.1073], ["O", "4a", 0, 0.75, 0.125]], "relaxed_in": "r²SCAN", "starting_structure": "a calculated one, made by putting other elements into a structure from the Materials Project or the Crystallography Open Database and relaxing it with the learned potential PET-OMat"}, "ground_state": {"method": "r²SCAN", "program": "dft", "energy_above_hull_meV_per_atom": 0, "magnetic_order": "none"}, "notes_on_the_results": {"notes": ["The density of states is averaged over much less than 0.1 eV, and a mean over that range differs from it.", "With an eighth of the points on the mesh for the Fermi surface, λ comes out 2% lower. The density of states on the mesh for the Fermi surface is 4% below the converged one, so λ is probably about as much too low. The figure that is given for the states at the Fermi level is the converged one, and not the mesh's. The phonons' own mesh wasn't refined. At q = (0.5, 0, 0.5) in the reciprocal axes of the cell that is given, where a distortion would double the primitive cell, the phonons are merely interpolated, so an instability there could be missed."]}, "run_times": {"this_property": ["r²SCAN single point, 2 runs (6 atoms): 6 s (972 k-points) and 11 s (128 k-points) on 4 vCPUs (Intel Xeon).", "r²SCAN relaxation (6 atoms, 400 k-points, 2 steps): 11 s on 4 vCPUs (Intel Xeon).", "r²SCAN DFPT electron–phonon coupling with its ground state, Boltzmann resistivity and Eliashberg equations (6 atoms, 432 k-points, 16-point q-mesh, 8,192-point fine k- and q-mesh): 39 min on 16 vCPUs (AMD EPYC).", "Together these used 10 vCPU-hours."]}}